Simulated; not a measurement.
{"formula": "Ca2CuIn6Sn2", "space_group": "P4/mmm", "property": "Bader charges", "method": {"name": "r²SCAN, with Bader's analysis of the density", "program": "our DFT code", "known_error": "In our tests on over 100 crystals, our DFT code's and VASP's mean charges of an element differed by 0.01 e in the median, and by about 0.3 e at most, in perchlorates, where our DFT code's match a calculation with all the electrons."}, "notes": ["Sites are numbered by element in the order of the structure's list, and are given only where an element's atoms differ by 0.05 e or more.", "A Bader charge is not an oxidation state: in a salt it's usually smaller, and in an alloy it also counts how the atoms share the space.", "Our own script averages the atoms' charges, and gives any maximum of the density on a bond between two like atoms of a non-metal or metalloid to those atoms.", "Electrons between the atoms, as in an electride, count as an atom's unless the density has a maximum there.", "The values leave out spin–orbit coupling.", "The remaining notes are on the crystal's structure and ground state.", "r²SCAN puts grey tin, the reference for Sn, about 0.1 eV per atom too far below white tin, the metal (against the real difference in Mehl et al., arXiv:2010.07168). So a metal's formation energy can be about 0.1 eV too high for each Sn atom, as our fit to measured intermetallics also finds, with a wide scatter. That changes its energy above the hull only where elemental Sn is a competing phase."], "values": {"mean_charges_e": {"Ca": 1.32, "Cu": -0.38, "In": -0.14, "Sn": -0.7}, "charges_of_unlike_sites_e": {"In1": -0.31, "In2": -0.06}, "mean_basin_volumes_Å3": {"Ca": 14.4, "Cu": 16.5, "In": 26.9, "Sn": 32.4}}, "structure": {"cell": {"a": 4.629, "c": 12.671}, "sites": [["Ca", "2g", 0, 0, 0.3073], ["Cu", "1a", 0, 0, 0], ["In", "2e", 0, 0.5, 0.5], ["In", "4i", 0, 0.5, 0.1191], ["Sn", "2h", 0.5, 0.5, 0.304]], "relaxed_in": "r²SCAN", "starting_structure": "a calculated one, made by putting other elements into a structure from the Materials Project or the Crystallography Open Database and relaxing it with the learned potential PET-OMat"}, "ground_state": {"method": "r²SCAN", "program": "our DFT code", "energy_above_hull_meV_per_atom": 37, "magnetic_order": "none"}, "run_times": {"this_property": ["Our DFT code, r²SCAN single point with Bader charges (11 atoms, 324 k-points): 32 s on 4 vCPUs (AMD EPYC)."]}}